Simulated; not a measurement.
{"formula": "Zr2V3Ru", "space_group": "P6_3/mmc", "property": "magnetic moments under pressure", "method": {"name": "r²SCAN, from cells of slightly less and more volume with the shape and atoms relaxed, at 0 K", "program": "dft", "known_error": "In our tests of r²SCAN on three strongly magnetic metals, the net moment's fall with pressure was within 12% of the measured one in two of them, but three times too small in YFe₂, and in 29 crystals whose d ln m/d ln V was 1 or more, another meta-GGA found no magnetic order in half, and typically differed by a factor of two in the rest."}, "notes": ["Those differ slightly, which adds to the error of any difference between the runs, and can by itself fail a check.", "The remaining notes are on the crystal's structure and ground state.", "A real form can lie above another if it is made at high pressure or temperature. DFT can also misrank two forms, as r²SCAN puts rutile above anatase, and hcp Co above bcc."], "caution": "The crystal's structure or ground state is in some doubt; see the notes after the results.", "structure": {"cell": {"a": 5.286, "c": 8.177}, "sites": [["Zr", "4f", "1/3", "2/3", 0.0597], ["V", "6h", 0.8314, 0.6628, 0.25], ["Ru", "2a", 0, 0, 0]], "relaxed_in": "r²SCAN", "starting_structure": "a calculated one from the Materials Project"}, "values": {"log_moment_slope_with_log_volume": null, "hydrostatic_bulk_modulus_GPa": 161}, "ground_state": {"method": "r²SCAN", "program": "dft", "energy_above_hull_meV_per_atom": 11, "magnetic_order": "antiferromagnetic", "kind_of_order_is_decided_in_this_method": false}, "notes_on_the_results": {"notes": ["With 2% less and more volume (steps of 0.02 in ln V), and the shape and atoms relaxed, in the same magnetic order, the pressure changes by +3.39 and −3.05 GPa, which is a bulk modulus of 161 GPa. Each 1% of volume changes a by 0.37% and c by 0.26%.", "The moments are lost when squeezed, so no slope is given. From the squeezed cell to the stretched one, the integral of the spin density's size is 0.000, 0.194 and 0.295 μB per atom.", "The remaining notes are on the crystal's structure and ground state.", "The crystal lies 11 meV per atom above another structure of this formula, one built by analogy with a form of Zr₂V₃Fe, in space group R-3m.", "The magnetic order is undecided, since the lowest states are too close to rank with confidence. DFT often gives a metal weak moments that the real one lacks, so this one's may not be real."]}, "run_times": {"this_property": ["r²SCAN relaxation in a fixed cell, 9 runs (12 atoms, 500 k-points, spin-polarised): from 45 s (2 steps) to 2.9 min (3 steps) on 16 vCPUs (AMD EPYC), summing to 16 min.", "r²SCAN relaxation in a fixed cell (12 atoms, 500 k-points, spin-polarised, 4 steps): 4.1 min on 16 vCPUs (AMD EPYC).", "Together these used 5.4 vCPU-hours."]}}